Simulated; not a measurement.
{"material": "amorphous SiO₂/largely crystalline HfO₂ with an oxide layer of 75% Sr and 25% Sn", "family": "dipole layers between amorphous silica and largely crystalline hafnia", "design": {"dopant": "Sr", "codopant": "Sn", "share": 25}, "added_cations_1e14_per_cm2": {"Sn": 1.81, "Sr": 5.44}, "method": "Learned potentials made this structure. NEP89 quenched the two films, and PET-MAD relaxed them, and then, with every mass set to 25 u, melted the middle of the stack at 5000 K, held it at 3200 K for 4.5 ps, cooled it to 1400 K in 9 ps and then to 100 K, and relaxed it. r²SCAN at 500 eV (PAW, Γ point, dipole correction) then relaxed it for up to 12 steps, towards 0.12 eV/Å. Atoms tagged 0 stayed where the potentials put them, and those tagged 2 moved as one body. The undoped stacks' and crystalline oxides' values were calculated beforehand in the DFT code, with the same PAW files. A threshold shift is the vacuum step of a blank, which is the same stack with a layer of HfO₂, less this stack's.", "check_against_measurements": "This method missed its check: for six elements, differences between mean shifts were 0.32 V off, where 0.25 was allowed and predicting no change gives 0.44. That supports a large change's direction, and not its size. The other quantities are unchecked. No measured shift was compared for Sn. Measured with Sr alone, in other stacks: the most negative of five caps of unknown dose (Kirsch et al., Applied Physics Letters, 2008), whose shifts were 0.25 to 0.6 V in size (Sivasubramani et al., VLSI Symposium 2007).", "limits": "There is no silicon channel, gate metal or fixed charge, and the layer was put at the interface by hand. The potentials have no explicit long-range electrostatics. PET-MAD's energies favour large dipoles more than r²SCAN's do, so it probably exaggerates differences between layers. The slab's free faces can set its gap. The melt's height is fixed by an assumed volume for each oxide, which the added thickness mostly repeats.", "note": "This is one small glass. Its step scatters from glass to glass by 0.6 to 1.2 V, depending on the layer, so only the mean of many is a prediction. A state's shares are as the DFT code divides it among the atoms, and another division would give other shares.", "zero_of_the_shifts": "The blank only adds HfO₂ to HfO₂, which should shift nothing, yet its vacuum step lies 0.26 ± 0.05 V from that of the stack with no layer, for an unknown cause. So the zero of these shifts is unsure by about that much, and those from the blank were mostly more negative than the measured ones.", "threshold_shift_of_all_cells_V": {"mean": -0.89, "standard_error": 0.088, "cells": 121, "mean_from_the_stack_with_no_layer": -0.623}, "r2SCAN": {"vacuum_step_hafnia_less_silica_eV": 0.182, "slab_gap_eV": 3.417, "highest_filled_state_shares": {"Si": 0.0, "O": 0.93, "Hf": 0.05, "Sr": 0.02, "Sn": 0.0}, "lowest_empty_state_shares": {"Si": 0.11, "O": 0.66, "Hf": 0.03, "Sr": 0.06, "Sn": 0.14}, "threshold_shift_V": -2.203, "largest_force_left_eV_per_angstrom": 0.159, "dopants": {"Sn": {"effective_coordination_number": 5.18, "oxygen_bond_angstrom": 2.033, "share_of_its_oxygens_on_Si": 0.27, "share_of_its_oxygens_on_Hf": 0.73}, "Sr": {"effective_coordination_number": 5.34, "oxygen_bond_angstrom": 2.518, "share_of_its_oxygens_on_Si": 0.41, "share_of_its_oxygens_on_Hf": 0.69}}, "Si_O_Si_bridges": 42, "oxygens_on_one_Si": 12, "O_O_bonds": 0}, "structure_from_the_learned_potentials": {"cell_angstrom": [10.5, 10.5, 29.0], "elements": "Si O O Si O O Si O O O O O O O O O O O Si Si O Si O O O O Si Si O O Si O O Si Si O Si O Si Si O O O O Si Si O O O O O O O Si Si O O O Si Si Si O O Si O O O Si O O O Si O Hf Hf O Hf O O O Hf O O Hf O O O O O O Hf Hf Hf O O O O Hf O Hf Hf O O Hf Hf O O Hf O Hf Hf O Hf O Hf O Hf O O O O O Hf O O Hf O O O Hf O O O O O O O O O O O Hf O Hf Sr Sr Sr Sn O O O O Sr O O O O Sr O Sr O Sn", "tags": "110110010111001001101111011001000100010100000111100100100011011010001010111222122112212221121211222211121221122221121111221122121121211221221112111111111111111111", "positions_angstrom": [[2.884, 9.465, 11.075], [3.424, 6.648, 9.809], [6.627, 9.704, 5.395], [9.157, 2.063, 11.722], [6.744, 5.291, 12.888], [6.718, 4.893, 7.589], [4.509, 2.993, 8.302], [5.886, 2.938, 9.169], [7.6, 8.615, 7.687], [3.398, 5.268, 12.09], [7.354, 4.921, 10.135], [7.968, 1.039, 11.259], [5.556, 5.339, 5.252], [1.045, 4.351, 5.913], [4.024, 9.749, 9.88], [8.348, 3.036, 8.252], [1.243, 9.675, 5.526], [9.101, 6.05, 11.829], [10.327, 6.142, 10.726], [0.204, 8.68, 6.302], [3.282, 8.057, 11.858], [8.764, 0.272, 13.897], [9.54, 10.13, 15.175], [10.045, 7.362, 9.754], [4.457, 6.346, 7.371], [8.848, 9.575, 12.728], [2.831, 6.587, 11.356], [7.862, 9.688, 6.472], [9.864, 2.401, 6.215], [10.343, 4.762, 9.923], [4.021, 10.445, 8.412], [7.293, 3.114, 5.804], [2.915, 6.08, 5.279], [0.668, 3.367, 9.833], [3.371, 5.82, 8.434], [4.822, 3.277, 6.723], [7.117, 3.914, 8.833], [9.506, 9.854, 10.136], [1.555, 5.878, 6.168], [7.822, 4.988, 11.758], [3.652, 4.265, 8.852], [3.831, 10.454, 5.291], [1.917, 5.953, 7.749], [3.85, 1.557, 8.501], [6.113, 4.17, 6.25], [2.877, 3.698, 12.056], [2.018, 3.532, 10.679], [0.484, 1.603, 17.614], [7.277, 0.671, 14.291], [1.891, 1.73, 6.144], [5.171, 9.845, 7.43], [2.78, 0.126, 12.152], [8.015, 0.734, 6.96], [0.844, 2.901, 6.649], [9.654, 5.545, 16.214], [9.223, 9.119, 5.794], [2.683, 10.059, 7.576], [0.941, 3.118, 8.262], [0.098, 8.872, 9.49], [8.246, 9.891, 11.177], [2.395, 0.167, 6.089], [1.207, 6.452, 11.516], [2.382, 3.364, 19.754], [8.362, 2.306, 6.781], [1.505, 9.153, 10.268], [4.749, 7.971, 5.372], [0.517, 7.113, 5.911], [4.431, 6.442, 5.757], [7.044, 8.946, 10.908], [0.293, 8.938, 7.91], [9.623, 1.505, 13.181], [5.069, 9.499, 5.831], [8.059, 1.385, 17.608], [9.41, 5.521, 19.227], [7.56, 3.294, 17.437], [3.719, 9.077, 21.929], [4.836, 7.328, 22.218], [6.201, 0.325, 23.69], [4.912, 7.292, 20.075], [3.718, 5.582, 21.929], [4.834, 0.327, 22.215], [10.128, 3.719, 20.077], [2.339, 0.681, 19.322], [7.5, 9.071, 23.318], [3.719, 2.079, 21.927], [8.748, 9.262, 18.169], [8.969, 5.574, 21.929], [6.246, 2.071, 21.731], [8.644, 0.321, 23.74], [7.615, 6.752, 19.448], [4.472, 3.436, 16.26], [2.251, 9.075, 23.322], [2.481, 5.372, 19.771], [3.395, 3.829, 23.741], [6.426, 5.845, 17.318], [5.562, 2.97, 17.897], [8.644, 3.82, 23.739], [4.834, 3.83, 22.215], [8.649, 7.323, 23.746], [7.496, 2.07, 23.316], [2.419, 0.428, 17.129], [8.478, 5.618, 15.081], [4.427, 5.275, 15.416], [2.248, 2.077, 23.317], [4.21, 9.123, 19.065], [0.952, 3.828, 23.691], [8.971, 9.071, 21.929], [0.686, 8.946, 19.566], [6.887, 7.788, 15.62], [10.088, 7.323, 22.221], [10.084, 3.822, 22.216], [1.0, 9.066, 21.738], [7.499, 5.572, 23.318], [4.89, 0.358, 20.124], [7.491, 7.71, 17.692], [3.4, 7.33, 23.748], [4.058, 2.118, 19.193], [4.376, 0.6, 17.764], [0.824, 9.517, 17.594], [4.11, 2.654, 12.177], [6.247, 9.069, 21.734], [6.207, 7.323, 23.692], [6.404, 5.811, 15.269], [6.597, 3.701, 15.63], [6.202, 3.826, 23.69], [2.248, 5.578, 23.321], [2.241, 0.43, 15.136], [0.996, 2.071, 21.733], [4.877, 3.878, 20.17], [9.657, 0.174, 17.125], [6.247, 5.573, 21.733], [3.865, 5.519, 18.393], [0.997, 5.571, 21.736], [0.97, 5.622, 18.625], [9.414, 4.196, 17.108], [3.395, 0.329, 23.74], [8.968, 2.07, 21.926], [9.278, 6.642, 17.401], [0.957, 7.322, 23.696], [0.953, 0.327, 23.691], [3.005, 2.578, 17.291], [5.849, 5.543, 19.399], [7.639, 4.271, 19.164], [10.085, 0.322, 22.216], [2.459, 6.774, 16.752], [6.288, 2.659, 13.307], [7.401, 0.052, 19.843], [0.796, 2.084, 19.588], [6.062, 8.996, 18.241], [10.182, 0.34, 20.06], [4.506, 1.987, 14.848], [2.416, 8.023, 19.488], [9.46, 7.549, 14.038], [8.398, 3.475, 12.008], [3.426, 8.989, 17.17], [10.286, 2.231, 10.589], [10.131, 7.348, 20.106], [5.658, 10.124, 15.981], [0.465, 6.098, 15.486], [6.282, 7.681, 9.164], [1.94, 3.19, 13.305], [2.935, 1.469, 13.636]]}, "structure_after_r2SCAN": {"cell_angstrom": [10.5, 10.5, 29.0], "elements": "Si O O Si O O Si O O O O O O O O O O O Si Si O Si O O O O Si Si O O Si O O Si Si O Si O Si Si O O O O Si Si O O O O O O O Si Si O O O Si Si Si O O Si O O O Si O O O Si O Hf Hf O Hf O O O Hf O O Hf O O O O O O Hf Hf Hf O O O O Hf O Hf Hf O O Hf Hf O O Hf O Hf Hf O Hf O Hf O Hf O O O O O Hf O O Hf O O O Hf O O O O O O O O O O O Hf O Hf Sr Sr Sr Sn O O O O Sr O O O O Sr O Sr O Sn", "tags": "110110010111001001101111011001000100010100000111100100100011011010001010111222122112212221121211222211121221122221121111221122121121211221221112111111111111111111", "positions_angstrom": [[2.846, 9.459, 11.015], [3.434, 6.65, 9.804], [6.627, 9.704, 5.395], [9.274, 2.025, 11.674], [6.717, 5.16, 12.727], [6.718, 4.893, 7.589], [4.509, 2.993, 8.302], [5.888, 2.935, 9.157], [7.6, 8.615, 7.687], [3.378, 5.323, 12.126], [7.405, 4.875, 10.117], [8.006, 1.08, 11.233], [5.556, 5.339, 5.252], [1.045, 4.351, 5.913], [4.002, 9.673, 9.827], [8.348, 3.036, 8.252], [1.243, 9.675, 5.526], [9.096, 6.046, 11.768], [10.302, 6.157, 10.662], [0.204, 8.68, 6.302], [3.229, 8.08, 11.849], [8.991, 0.113, 13.72], [9.81, 9.827, 14.877], [9.959, 7.398, 9.736], [4.457, 6.346, 7.371], [8.914, 9.462, 12.515], [2.811, 6.6, 11.343], [7.862, 9.688, 6.472], [9.864, 2.401, 6.215], [10.302, 4.789, 9.836], [4.021, 10.445, 8.412], [7.293, 3.114, 5.804], [2.915, 6.08, 5.279], [0.674, 3.418, 9.815], [3.371, 5.82, 8.434], [4.822, 3.277, 6.723], [7.117, 3.914, 8.833], [9.432, 9.915, 9.975], [1.555, 5.878, 6.168], [7.905, 4.909, 11.716], [3.652, 4.265, 8.852], [3.831, 10.454, 5.291], [1.917, 5.953, 7.749], [3.85, 1.557, 8.501], [6.113, 4.17, 6.25], [2.908, 3.735, 12.029], [1.984, 3.696, 10.676], [0.906, 1.111, 17.24], [7.544, 0.573, 14.184], [1.891, 1.73, 6.144], [5.171, 9.845, 7.43], [2.785, 0.215, 11.953], [8.015, 0.734, 6.96], [0.844, 2.901, 6.649], [9.947, 4.911, 15.606], [9.223, 9.119, 5.794], [2.683, 10.059, 7.576], [0.941, 3.118, 8.262], [0.048, 8.889, 9.471], [8.218, 9.929, 11.066], [2.395, 0.167, 6.089], [1.185, 6.473, 11.431], [2.828, 2.811, 19.43], [8.362, 2.306, 6.781], [1.441, 9.142, 10.259], [4.749, 7.971, 5.372], [0.517, 7.113, 5.911], [4.431, 6.442, 5.757], [6.925, 9.113, 10.8], [0.293, 8.938, 7.91], [9.855, 1.349, 13.026], [5.069, 9.499, 5.831], [8.419, 0.758, 17.246], [9.914, 4.954, 18.862], [7.967, 2.664, 16.878], [4.144, 8.455, 21.471], [5.262, 6.707, 21.76], [6.627, -0.296, 23.232], [5.208, 6.534, 19.563], [4.143, 4.961, 21.471], [5.26, -0.294, 21.757], [10.527, 3.103, 19.628], [2.76, 0.09, 18.916], [7.925, 8.45, 22.86], [4.144, 1.458, 21.469], [9.289, 8.625, 17.816], [9.395, 4.953, 21.472], [6.671, 1.45, 21.274], [9.07, -0.3, 23.282], [8.071, 6.171, 19.124], [4.767, 3.231, 16.122], [2.677, 8.454, 22.864], [3.029, 4.801, 19.292], [3.82, 3.208, 23.284], [6.68, 5.5, 16.989], [5.998, 2.393, 17.5], [9.069, 3.198, 23.281], [5.259, 3.209, 21.757], [9.074, 6.702, 23.288], [7.922, 1.449, 22.858], [2.84, -0.074, 16.73], [8.734, 5.221, 14.555], [4.708, 4.998, 15.019], [2.674, 1.456, 22.86], [4.624, 8.568, 18.559], [1.378, 3.206, 23.233], [9.396, 8.45, 21.471], [1.11, 8.377, 19.111], [7.411, 7.42, 15.301], [10.514, 6.702, 21.763], [10.51, 3.201, 21.758], [1.425, 8.445, 21.28], [7.925, 4.951, 22.86], [5.313, -0.252, 19.687], [7.954, 7.156, 17.375], [3.826, 6.708, 23.29], [4.502, 1.536, 18.812], [4.799, 0.01, 17.374], [1.278, 8.991, 17.139], [4.134, 2.704, 11.976], [6.673, 8.448, 21.276], [6.632, 6.702, 23.234], [6.672, 5.476, 14.915], [6.815, 3.405, 15.289], [6.628, 3.205, 23.232], [2.674, 4.957, 22.863], [2.355, 0.126, 14.807], [1.421, 1.45, 21.276], [5.296, 3.334, 19.712], [10.093, -0.322, 16.838], [6.672, 4.952, 21.275], [4.17, 4.675, 17.697], [1.422, 4.95, 21.278], [1.417, 5.013, 18.238], [9.73, 3.401, 16.15], [3.82, -0.292, 23.282], [9.394, 1.449, 21.468], [9.592, 5.818, 16.982], [1.383, 6.701, 23.239], [1.379, -0.294, 23.233], [3.421, 2.005, 17.017], [6.392, 4.938, 18.98], [8.159, 3.722, 18.528], [10.51, -0.3, 21.758], [2.743, 6.284, 16.268], [6.324, 2.406, 13.019], [7.817, -0.498, 19.454], [1.261, 1.535, 19.182], [6.52, 8.442, 17.895], [10.606, -0.238, 19.578], [4.625, 1.82, 14.574], [2.836, 7.45, 18.938], [9.665, 7.39, 13.955], [8.557, 3.444, 11.997], [3.886, 8.46, 16.646], [10.353, 2.213, 10.505], [10.581, 6.77, 19.66], [6.138, 9.623, 15.654], [0.732, 5.656, 14.996], [6.261, 7.687, 9.164], [2.004, 3.151, 13.262], [2.99, 1.429, 13.52]]}, "run_times": ["melt and quench of 2 cells with the learned potential PET-MAD, 64 runs (162 atoms): 2,131 to 4,715 s each on 4 vCPUs (AMD EPYC, Intel Xeon).", "r²SCAN relaxation, 127 runs (162 atoms): 116 to 2,075 s each on 16 vCPUs (AMD EPYC, Intel Xeon).", "HSE06 single point, 3 runs (162 atoms): 518 to 958 s each on 16 vCPUs (AMD EPYC)."]}